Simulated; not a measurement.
{"formula": "RbBiF6", "space_group": "R-3", "property": "refractive index and optical absorption", "method": {"name": "r²SCAN by independent particles, moved to HSE06's gap, without excitons, local fields, phonons or spin–orbit coupling", "program": "dft", "known_error": "In our tests on 54 crystals with direct gaps over 1.2 eV, it missed the refractive index measured below the gap by 3% on average, while Abbe numbers were about a quarter too high, and absorption near the edge was often only half the measured."}, "notes": ["If p, d or f levels of Bi form a band edge, spin–orbit coupling mixes them, which can brighten a weak or forbidden transition, though not one that parity forbids, and can shrink the spread between polarisations.", "The onsets rest on HSE06's gap, which is too narrow in such halides, and leave out excitons, which lower a real edge and so take back part of that error. In our tests on five, that gap lay from 1.5 eV under the measured edge of absorption to 0.3 above it.", "The remaining notes are on the crystal's structure and ground state.", "The gap of a halide in r²SCAN is typically 25 to 35% too narrow, by our tests."], "structure": {"cell": {"a": 7.713, "c": 7.796}, "sites": [["Rb", "3a", 0, 0, 0], ["Bi", "3b", 0, 0, 0.5], ["F", "18f", 0.0551, 0.2301, 0.6543]], "relaxed_in": "r²SCAN", "starting_structure": "a calculated one from the Materials Project"}, "values": {"refractive_index_at_long_wavelengths": 1.52, "electronic_permittivity": 2.31, "refractive_index_at_589_nm": 1.54, "refractive_index_at_589_nm_by_polarisation": {"across c": 1.53, "along c": 1.55}, "birefringence_at_long_wavelengths": 0.019, "birefringence_at_589_nm": 0.019, "abbe_number": 46, "onset_of_direct_absorption_at_1_per_μm_eV": 5.53, "onset_above_band_gap_eV": 0.2, "onset_of_direct_absorption_at_10_per_μm_eV": 5.76, "direct_absorption_at_589_nm_per_μm": 0, "efficiency_of_an_ideal_solar_cell_0.5_μm_thick_by_direct_absorption_percent": 0.0}, "ground_state": {"method": "r²SCAN", "program": "dft", "energy_above_hull_meV_per_atom": 0, "magnetic_order": "none"}, "notes_on_the_results": {"notes": ["Every transition is moved up by 1.48 eV, which makes the least direct gap 5.43 eV, as in HSE06. The band gap in HSE06 is 5.32 eV, and without phonons nothing is absorbed between the two.", "The transition across r²SCAN's least direct gap, at Γ, is forbidden or nearly so: its Kane energy 2|p|²/m is under 0.01 eV. The first transition at that point whose mean Kane energy is 1 eV or more lies 0.11 eV higher.", "Some polarisation reaches 1 per μm at 5.52 eV, and at 5.73 eV all of them do, a spread of 0.21 eV. By axis, it is first reached at 5.52 eV across c and 5.73 eV along c.", "Up to 12 eV, the mean ε₂, smoothed, has peaks of 1.8 at 6.4 eV and 7.4 at 8.7 eV."]}, "run_times": {"this_property": ["HSE06 single point with band energies (8 atoms, 54 k-points, bands at 3 k-points): 7 s on 16 vCPUs (AMD EPYC).", "r²SCAN single point with independent-particle optics, 2 runs (8 atoms, 128 k-points): 7 s (1 k-point for the optics, 16 empty bands) and 4.0 min (28 empty bands) on 4 vCPUs (AMD EPYC).", "Together these used 18 vCPU-minutes."]}}